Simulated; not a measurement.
{"formula": "CuAlGeS4", "space_group": "I-4", "property": "Bader charges", "method": {"name": "r²SCAN, with Bader's analysis of the density", "program": "our DFT code", "known_error": "In our tests on over 100 crystals, our DFT code's and VASP's mean charges of an element differed by 0.01 e in the median, and by about 0.3 e at most, in perchlorates, where our DFT code's match a calculation with all the electrons."}, "notes": ["A Bader charge is not an oxidation state: in a salt it's usually smaller, and in an alloy it also counts how the atoms share the space.", "Our own script averages the atoms' charges, and gives any maximum of the density on a bond between two like atoms of a non-metal or metalloid to those atoms.", "The remaining notes are on the crystal's structure and ground state.", "r²SCAN puts Cu's and Ag's filled d levels too high, so such a compound's gap is typically 0.6 to 1.1 eV too narrow, and can close."], "values": {"mean_charges_e": {"Cu": 0.55, "Al": 2.33, "Ge": 1.41, "S": -1.07}, "mean_basin_volumes_Å3": {"Cu": 13.9, "Al": 5.3, "Ge": 12.9, "S": 27.7}}, "structure": {"cell": {"a": 5.338, "c": 10.031}, "sites": [["Cu", "2a", 0, 0, 0], ["Al", "2b", 0, 0, 0.5], ["Ge", "2c", 0, 0.5, 0.25], ["S", "8g", 0.2452, 0.2498, 0.3719]], "relaxed_in": "r²SCAN", "starting_structure": "a calculated one, made by putting other elements into a structure from the Materials Project or the Crystallography Open Database and relaxing it with the learned potential PET-OMat"}, "ground_state": {"method": "r²SCAN", "program": "our DFT code", "energy_above_hull_meV_per_atom": 0, "magnetic_order": "none"}, "run_times": {"this_property": ["Our DFT code, r²SCAN single point with Bader charges (7 atoms, 245 k-points): 6 s on 4 vCPUs (AMD EPYC)."]}}